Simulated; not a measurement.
{"formula": "CaAgTi(PO4)3", "space_group": "R3c", "property": "refractive index and optical absorption", "method": {"name": "r²SCAN by independent particles, moved to HSE06's gap, without excitons, local fields, phonons or spin–orbit coupling", "program": "dft", "known_error": "We have no test on magnets, and in our tests on 54 other crystals with direct gaps over 1.2 eV, it missed the refractive index measured below the gap by 3% on average."}, "notes": ["The onsets share the error of HSE06's gap. We have no test on such magnets, and in our tests on 44 magnetic insulators of 3d metals HSE06 missed the measured gap by 0.7 eV on average.", "Coordinates of k are in the reciprocal axes of the conventional cell.", "The remaining notes are on the crystal's structure and ground state.", "r²SCAN can choose the wrong magnetic order, or give one to a crystal that really has none."], "caution": "Some of these results are doubtful; see the notes after them.", "values": {"refractive_index_at_long_wavelengths": 2.3, "electronic_permittivity": 5.31, "refractive_index_at_589_nm": 5.26, "refractive_index_at_589_nm_by_polarisation": {"across c": 5.19, "along c": 5.39}, "birefringence_at_long_wavelengths": 0.011, "birefringence_at_589_nm": 0.196, "abbe_number": null, "onset_of_direct_absorption_at_1_per_μm_eV": 2.14, "onset_above_band_gap_eV": 0.05, "onset_of_direct_absorption_at_10_per_μm_eV": 2.14, "direct_absorption_at_589_nm_per_μm": 0, "efficiency_of_an_ideal_solar_cell_0.5_μm_thick_by_direct_absorption_percent": 19.3}, "structure": {"cell": {"a": 8.716, "c": 21.679}, "sites": [["Ag", "6a", 0, 0, 0.0012], ["Ca", "6a", 0, 0, 0.1462], ["Ti", "6a", 0, 0, 0.2978], ["P", "18b", 0.008, 0.2993, 0.4007], ["O", "18b", 0.0005, 0.1854, 0.0665], ["O", "18b", 0.0138, 0.1918, 0.3444], ["O", "18b", 0.1281, 0.444, 0.1284], ["O", "18b", 0.1841, 0.4786, 0.3996]], "relaxed_in": "r²SCAN", "starting_structure": "a calculated one from the Materials Project"}, "ground_state": {"method": "r²SCAN", "program": "dft", "energy_above_hull_meV_per_atom": 100, "magnetic_order": "antiferromagnetic", "kind_of_order_is_decided_in_this_method": false}, "notes_on_the_results": {"notes": ["Every transition is moved up by 1.22 eV, which makes the least direct gap 2.14 eV, as in HSE06. The band gap in HSE06 is 2.09 eV, and without phonons nothing is absorbed between the two.", "The transition across r²SCAN's least direct gap, at the zone-boundary point k = (0.5, 0, 0.5), is weak: its Kane energy 2|p|²/m is 0.99 eV, as a mean over polarisations (1.1 across c and 0.82 along c). Several states lie at each end, and the Kane energy is summed over those at one end. No transition at that point up to 3.0 eV higher has a mean Kane energy of 1 eV. But absorption is strong just above that gap, so the transition across the least direct gap doesn't describe the edge.", "Up to 9 eV, the mean ε₂, smoothed by 0.1 eV, has 5 peaks, of which the lowest in energy and the most prominent are 17 at 2.2 eV, 2.1 at 3.4 eV, 2.8 at 5.0 eV and 1.5 at 6.2 eV.", "The mean index doesn't rise from 656 nm to 486, where it is 3.20 and 0.63, so it has no Abbe number.", "Sunlight (AM1.5G) offers 12.7 mA/cm² above the band gap of 2.09 eV, of which a film 500 nm thick on a mirror, with no reflection at its front, absorbs 11.7 by direct transitions. With only the radiative loss of a perfect absorber with that gap, a film's efficiency would be 19.3%. That is as uncertain as the absorption near the edge.", "The shift exceeds the gap that it corrects, so the strength of the absorption near the edge is uncertain. Where that absorption is strong, the index is uncertain too, even at long wavelengths. In a magnet one shift for all transitions is crude, and those within an ion's own shell, which colour many such crystals, are missing.", "The remaining notes are on the crystal's structure and ground state.", "The magnetic order is undecided, since the states that were compared may fill their orbitals differently.", "Without a U, the gap in r²SCAN of a compound with moments on an open d shell can be several times too narrow."]}, "run_times": {"this_property": ["HSE06 single point with band energies (36 atoms, 16 k-points, bands at 5 k-points, spin-polarised): 2.7 min on 16 vCPUs (AMD EPYC).", "r²SCAN single point with independent-particle optics (36 atoms, 96 k-points, 48-point k-mesh for the optics, 252 bands, k·p interpolation between the k-points, spin-polarised): 3.5 min on 16 vCPUs (AMD EPYC).", "r²SCAN single point with independent-particle optics (36 atoms, 96 k-points, 1 k-point for the optics, 66 empty bands, spin-polarised): 3.5 min on 16 vCPUs (AMD EPYC).", "Together these used 2.6 vCPU-hours."]}}